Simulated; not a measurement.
{"formula": "Cu4Mg2V6O21", "space_group": "P1", "property": "refractive index and optical absorption", "method": {"name": "r²SCAN by independent particles, moved to HSE06's gap, without excitons, local fields, phonons or spin–orbit coupling", "program": "dft", "known_error": "We have no test on magnets, and in our tests on 54 other crystals with direct gaps over 1.2 eV, it missed the refractive index measured below the gap by 3% on average."}, "notes": ["The onsets share the error of HSE06's gap. In our tests on nine magnetic oxides of copper, HSE06's gap was always wider than the measured one, by 1.4 eV on average.", "Coordinates of k are in the reciprocal axes of the conventional cell.", "The remaining notes are on the crystal's structure and ground state.", "r²SCAN can choose the wrong magnetic order, or give one to a crystal that really has none."], "caution": "Some of these results are doubtful; see the notes after them.", "values": {"refractive_index_at_long_wavelengths": 2.0, "electronic_permittivity": 4.01, "refractive_index_at_589_nm": 2.07, "refractive_index_at_589_nm_by_polarisation": {"at 46° from a": 1.93, "at 41° from b": 2.13, "at 19° from c": 2.13}, "birefringence_at_long_wavelengths": 0.18, "birefringence_at_589_nm": 0.204, "abbe_number": 21, "onset_of_direct_absorption_at_1_per_μm_eV": 3.61, "onset_above_band_gap_eV": 0.25, "onset_of_direct_absorption_at_10_per_μm_eV": 3.85, "direct_absorption_at_589_nm_per_μm": 0, "efficiency_of_an_ideal_solar_cell_0.5_μm_thick_by_direct_absorption_percent": 0.9}, "structure": {"cell": {"a": 5.537, "b": 5.583, "c": 28.582, "alpha": 94.05, "beta": 93.72, "gamma": 92.8}, "sites": [["Cu", "1a", 0, 0, 0], ["Cu", "1a", 0.0145, 0.315, 0.833], ["Cu", "1a", 0.118, 0.4186, 0.3425], ["Cu", "1a", 0.328, 0.3327, 0.6669], ["Cu", "1a", 0.3433, 0.6487, 0.4996], ["Cu", "1a", 0.4639, 0.7479, 0.009], ["Cu", "1a", 0.6856, 0.982, 0.1663], ["Cu", "1a", 0.7918, 0.0804, 0.6757], ["Mg", "1a", 0.1253, 0.1324, 0.5123], ["Mg", "1a", 0.468, 0.4652, 0.1779], ["Mg", "1a", 0.6337, 0.6387, 0.3303], ["Mg", "1a", 0.7973, 0.7981, 0.8451], ["V", "1a", 0.0423, 0.6344, 0.7421], ["V", "1a", 0.0857, 0.776, 0.6006], ["V", "1a", 0.1335, 0.7313, 0.0998], ["V", "1a", 0.319, 0.0152, 0.9077], ["V", "1a", 0.3648, 0.9714, 0.4087], ["V", "1a", 0.4288, 0.1143, 0.2679], ["V", "1a", 0.4611, 0.0627, 0.7666], ["V", "1a", 0.647, 0.3474, 0.5745], ["V", "1a", 0.7147, 0.3019, 0.0753], ["V", "1a", 0.7564, 0.4433, 0.9338], ["V", "1a", 0.7884, 0.3929, 0.4326], ["V", "1a", 0.9896, 0.6756, 0.2406], ["O", "1a", 0.0327, 0.3925, 0.4703], ["O", "1a", 0.0545, 0.0265, 0.6363], ["O", "1a", 0.0615, 0.0397, 0.8717], ["O", "1a", 0.0591, 0.3861, 0.705], ["O", "1a", 0.1423, 0.9609, 0.2542], ["O", "1a", 0.1681, 0.4999, 0.2117], ["O", "1a", 0.2054, 0.176, 0.383], ["O", "1a", 0.1965, 0.8422, 0.0458], ["O", "1a", 0.2178, 0.8478, 0.55], ["O", "1a", 0.2465, 0.9095, 0.4619], ["O", "1a", 0.2527, 0.5845, 0.6284], ["O", "1a", 0.2622, 0.9014, 0.9614], ["O", "1a", 0.2579, 0.2254, 0.7922], ["O", "1a", 0.3406, 0.7606, 0.7562], ["O", "1a", 0.3835, 0.7286, 0.1359], ["O", "1a", 0.3666, 0.726, 0.3713], ["O", "1a", 0.3897, 0.374, 0.5386], ["O", "1a", 0.394, 0.3713, 0.3031], ["O", "1a", 0.4627, 0.3039, 0.9185], ["O", "1a", 0.5002, 0.8376, 0.8802], ["O", "1a", 0.5245, 0.174, 0.7126], ["O", "1a", 0.5515, 0.5014, 0.0491], ["O", "1a", 0.5542, 0.1806, 0.2164], ["O", "1a", 0.5888, 0.2394, 0.1278], ["O", "1a", 0.5899, 0.2342, 0.6282], ["O", "1a", 0.6058, 0.9375, 0.2964], ["O", "1a", 0.5792, 0.5505, 0.4577], ["O", "1a", 0.6689, 0.0906, 0.4204], ["O", "1a", 0.7098, 0.0605, 0.8031], ["O", "1a", 0.7266, 0.6937, 0.9696], ["O", "1a", 0.7308, 0.7083, 0.2051], ["O", "1a", 0.7317, 0.0534, 0.0383], ["O", "1a", 0.7929, 0.6351, 0.5852], ["O", "1a", 0.8266, 0.1678, 0.5471], ["O", "1a", 0.8538, 0.5124, 0.3797], ["O", "1a", 0.8798, 0.8347, 0.7159], ["O", "1a", 0.888, 0.5148, 0.8831], ["O", "1a", 0.9158, 0.5722, 0.7945], ["O", "1a", 0.9228, 0.2506, 0.9614], ["O", "1a", 0.9222, 0.5505, 0.2916], ["O", "1a", 0.9319, 0.8945, 0.1259], ["O", "1a", 1.0126, 0.4293, 0.0893]], "relaxed_in": "r²SCAN", "starting_structure": "a calculated one from the Materials Project"}, "ground_state": {"method": "r²SCAN", "program": "dft", "energy_above_hull_meV_per_atom": 6, "magnetic_order": "ferrimagnetic", "kind_of_order_is_decided_in_this_method": false}, "notes_on_the_results": {"notes": ["Every transition is moved up by 2.20 eV, which makes the least direct gap 3.53 eV, as in HSE06. The band gap in HSE06 is 3.36 eV, and without phonons nothing is absorbed between the two. The calculated cell is nearly 3 copies of a smaller one, whose bands it folds together, so the least direct gap here may be an indirect gap of that smaller cell.", "The transition across r²SCAN's least direct gap, at a point near k = (0.15, 0.15, −0.15) in this cell's folded zone, is forbidden or nearly so: its Kane energy 2|p|²/m is under 0.01 eV. The first transition at that point whose mean Kane energy is 1 eV or more lies 1.82 eV higher.", "Some polarisation reaches 1 per μm at 3.58 eV, and at 3.68 eV all of them do, a spread of 0.10 eV. The first polarisation lies at 18° from c and the last at 34° from a, 83° apart.", "Up to 11 eV, the mean ε₂, smoothed by 0.1 eV, has peaks of 1.2 at 4.0 eV, 5.5 at 7.2 eV and 3.6 at 10.3 eV.", "The shift exceeds the gap that it corrects, so the strength of the absorption near the edge is uncertain. Where that absorption is strong, the index is uncertain too, even at long wavelengths. In a magnet one shift for all transitions is crude, and those within an ion's own shell, which colour many such crystals, are missing.", "The remaining notes are on the crystal's structure and ground state.", "The magnetic order is undecided, since the lowest states are too close to rank with confidence.", "Without a U, the gap in r²SCAN of a compound with moments on an open d shell can be several times too narrow."]}, "run_times": {"this_property": ["HSE06 single point with band energies (66 atoms, 9 k-points, bands at 2 k-points, spin-polarised): 4.3 min on 32 vCPUs (Intel Xeon).", "r²SCAN single point with independent-particle optics (66 atoms, 98 k-points, 552 bands, k·p interpolation between the k-points, spin-polarised): 26 min on 32 vCPUs (Intel Xeon).", "r²SCAN single point with independent-particle optics (66 atoms, 98 k-points, 1 k-point for the optics, 143 empty bands, spin-polarised): 1.8 h on 16 vCPUs (Intel Xeon).", "Together these used 45 vCPU-hours."]}}